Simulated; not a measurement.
{"formula": "Ca3B2N4", "space_group": "Pnnm", "property": "effective masses", "method": {"name": "r²SCAN without spin–orbit coupling or phonons, as the bare bands' conductivity masses, averaged over each edge's carriers at 300 K", "program": "The DFT code and BoltzTraP2 26.3.1", "known_error": "In our tests against HSE06 with spin–orbit coupling, r²SCAN's mean masses were 8% off for the electrons of 12 semiconductors and 13% off for the holes of nine, which were mostly too light."}, "notes": ["A carrier's mass is the harmonic mean over directions.", "The distance to the next band is the least at one k-point, among the states within 0.1 eV of the edge.", "The calculated cell is nearly 2 copies of a smaller one. That folds the bands, so the next band can be the same one, brought from another wavevector.", "The remaining notes are on the crystal's structure and ground state.", "The gap in r²SCAN is typically 20 to 30% too narrow, by our tests."], "values": {"electron_mass_mₑ": 0.46, "electron_masses_by_direction_mₑ": {"along c": 0.45, "along b": 0.47, "along a": 0.47}, "electron_density_of_states_mass_mₑ": 0.45, "effective_density_of_conduction_states_at_300_K_per_cm3": 7.7e+18, "distance_to_the_next_conduction_band_eV": 0.8, "hole_mass_mₑ": 1.1, "hole_masses_by_direction_mₑ": {"along a": 0.95, "along b": 1.1, "along c": 1.5}, "hole_density_of_states_mass_mₑ": 1.1, "effective_density_of_valence_states_at_300_K_per_cm3": 3.1e+19, "distance_to_the_next_valence_band_eV": 0.03}, "structure": {"cell": {"a": 7.354, "b": 10.429, "c": 10.191}, "sites": [["Ca", "2a", 0, 0, 0], ["Ca", "2b", 0, 0, 0.5], ["Ca", "2c", 0, 0.5, 0], ["Ca", "4g", 0.2471, 0.2416, 0], ["Ca", "8h", 0.0096, 0.7394, 0.2536], ["B", "4g", 0.259, 0.7399, 0], ["B", "8h", 0.238, 0.0043, 0.2553], ["N", "4g", 0.0773, 0.7457, 0], ["N", "4g", 0.4392, 0.728, 0], ["N", "8h", 0.2067, 0.1031, 0.1762], ["N", "8h", 0.2337, 0.4082, 0.1602]], "relaxed_in": "r²SCAN", "starting_structure": "a calculated one from the Alexandria database"}, "ground_state": {"method": "r²SCAN", "program": "dft", "energy_above_hull_meV_per_atom": 0, "magnetic_order": "none"}, "run_times": {"this_property": ["r²SCAN single point with band energies, 6 runs (54 atoms, 3×3×3 k-mesh): from 15 s (bands at 8 k-points) to 1.7 min (bands at 172 k-points) on 16 vCPUs (AMD EPYC), summing to 6.3 min.", "BoltzTraP2, band interpolation and Boltzmann transport (54 atoms, 7 bands, 282 irreducible k-points): 5 s on 4 vCPUs (Intel Xeon).", "Together these used 1.7 vCPU-hours."]}}